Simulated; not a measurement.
{"formula": "Ag5Au4Zn2", "space_group": "P2/m", "property": "relaxed structure and formation energy", "method": {"name": "r²SCAN", "program": "dft", "known_error": "On alloys and other crystals with few anions or none in our tests, it missed measured formation enthalpies by 0.05 eV per atom and volumes by 1.5% on average. Its competing phases and elements may have used any of our builds. Put on one zero, their energies agreed within 0.13 meV per atom in nine of ten, but about one magnetic run in fifty ended in another state."}, "notes": ["A learned potential took the relaxation's first steps, and DFT finished it. No distortion of lower symmetry was looked for, except any that an order of spins or orbitals brings, so the crystal may be unstable against one.", "The values with spin–orbit coupling rest on a further run, with no atom moved. All the others leave it out.", "The hull is built from a list of measured and predicted phases of these elements, in the same method. Most of those were relaxed by a learned potential and then loosely by DFT, which in a few left the potential's cell as it was.", "In our tests the cohesive energies of 22 transition metals missed by 0.4 eV per atom on average, and a compound carries its elements' errors in proportion.", "The states at the Fermi level are averaged over about 0.1 eV.", "A label such as Ag1 counts that element's sites, in the structure's order.", "The formation energy is relative to fcc Ag, fcc Au and hcp Zn.", "Our list of phases has no other structure of this formula, so none was compared."], "structure": {"cell": {"a": 7.267, "b": 2.899, "c": 8.973, "beta": 94.68}, "sites": [["Ag", "1a", 0, 0, 0], ["Ag", "2m", 0.0414, 0, 0.3243], ["Ag", "2m", 0.3318, 0, 0.8558], ["Au", "2n", 0.2637, 0.5, 0.5714], ["Au", "2n", 0.305, 0.5, 0.1314], ["Zn", "2m", 0.4228, 0, 0.3628]], "relaxed_in": "r²SCAN", "before_relaxation": {"source": "a calculated one from the Alexandria database", "space_group": "P2/m", "cell": {"a": 7.322, "b": 2.942, "c": 9.071, "beta": 94.63}, "sites": [["Ag", "1a", 0, 0, 0], ["Ag", "2m", 0.0428, 0, 0.3243], ["Ag", "2m", 0.3332, 0, 0.8556], ["Au", "2n", 0.2628, 0.5, 0.572], ["Au", "2n", 0.3055, 0.5, 0.1309], ["Zn", "2m", 0.423, 0, 0.3633]]}}, "values": {"formation_energy_eV_per_atom": -0.096, "energy_above_hull_meV_per_atom": 30, "cohesive_energy_eV_per_atom": 2.91, "band_gap_eV": 0.0, "states_at_fermi_level_per_eV_per_atom": 0.26, "unenhanced_sommerfeld_coefficient_mJ_per_K2_per_mol_of_atoms": 0.6, "density_g_per_cm3": 12.85, "volume_Å3_per_atom": 17.13, "magnetic_order": "none", "formation_energy_with_spin_orbit_eV_per_atom": -0.101, "band_gap_with_spin_orbit_eV": 0.0, "states_at_fermi_level_with_spin_orbit_per_eV_per_atom": 0.25, "dimensions_of_bonding": 3, "is_polar": false, "nearest_neighbours_Å": {"Au–Zn": 2.62, "Ag–Zn": 2.76, "Ag–Au": 2.82}, "neighbours": {"Ag1": "4 Au at 2.82 Å and 6 Ag (2 at 2.83 and 4 at 2.90 Å)", "Ag2": "1 Zn at 2.77 Å, 6 Au (2 at 2.87, 2 at 3.01 and 2 at 3.05 Å) and 5 Ag (3 at 2.90, 1 at 3.04 and 1 at 3.26 Å)", "Ag3": "1 Zn at 2.76 Å, 5 Ag (4 at 2.83 to 3.04 and 1 at 3.41 Å) and 6 Au (2 at 2.89, 2 at 2.94 and 2 at 3.01 Å)", "Au1": "4 Zn (2 at 2.70 and 2 at 2.72 Å), 6 Ag (2 at 2.87, 2 at 2.94 and 2 at 3.01 Å) and 2 Au at 2.90 Å", "Au2": "2 Zn at 2.62 Å, 8 Ag at 2.82 to 3.05 Å and 2 Au at 2.90 Å", "Zn": "6 Au (2 at 2.62, 2 at 2.70 and 2 at 2.72 Å), 3 Zn (1 at 2.62 and 2 at 2.90 Å) and 2 Ag at 2.76 and 2.77 Å"}, "lowest_mixture_of_other_formulas": [{"formula": "Ag3Au", "space_group": "Pm-3m", "share_of_atoms": 0.364, "formation_energy_eV_per_atom": -0.059, "structure_is_from": "the Materials Project"}, {"formula": "AgAu2Zn", "space_group": "P4/mmm", "share_of_atoms": 0.364, "formation_energy_eV_per_atom": -0.162, "structure_is_by_analogy": true}, {"formula": "AgAuZn", "space_group": "P6_3/mmc", "share_of_atoms": 0.273, "formation_energy_eV_per_atom": -0.169, "structure_is_by_analogy": true}], "energy_above_that_mixture_meV_per_atom": 30}, "notes_on_the_results": {"notes": ["The relaxed crystal is itself among the listed phases, one from Alexandria.", "No lower state came from starting with parallel spins."]}, "run_times": {"relaxation_and_ground_state": ["The learned potential PET-MAD, first guess at the structure, which DFT may not use (11 atoms): 12 s on 4 vCPUs (AMD EPYC).", "r²SCAN single point, 3 runs (11 atoms): from 9 s (168 k-points, light settings) to 21 s (168 k-points, spin-polarised, light settings) on 4 vCPUs, summing to 40 s.", "r²SCAN single point, 2 runs (11 atoms): 10 s (168 k-points, spin-polarised, light settings) and 20 s (480 k-points) on 16 vCPUs.", "r²SCAN relaxation (11 atoms, 200 k-points, 5 steps): 28 s on 4 vCPUs (Intel Xeon 6975P-C).", "r²SCAN relaxation (11 atoms, 480 k-points, 5 steps): 29 s on 16 vCPUs (AMD EPYC).", "r²SCAN single point with band energies (11 atoms, 264 k-points, bands at 332 k-points): 24 s on 16 vCPUs (AMD EPYC).", "r²SCAN single point with density of states (11 atoms, 96 k-points, 768-point k-mesh for the density of states): 29 s on 4 vCPUs (Intel Xeon 6975P-C).", "r²SCAN+SOC single point with density of states (11 atoms, 96 k-points, 768-point k-mesh for the density of states): 53 s on 16 vCPUs (AMD EPYC).", "Together these used 44 vCPU-minutes."]}}